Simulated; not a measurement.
{"material": "EuSi₂ on 3C-SiC(001)", "family": "contacts to silicon carbide", "design": {"semiconductor": "3C-SiC", "face": "(001)", "contact": "EuSi2"}, "name": "EuSi₂ on 3C-SiC(001)", "semiconductor": "3C-SiC", "semiconductor_face": "(001)", "contact": "EuSi2", "contact_structure": "ThSi₂ type", "contact_space_group": "I4_1/amd", "spin": "collinear, started from parallel moments", "terminating_element": null, "segregated_element": null, "method": "Periodic cells of alternating semiconductor and contact, each with two interfaces and its own orientation of the contact, which takes the strain. The learned potential PET-MAD chose each cell's endings and arrangement. Our DFT code then relaxed all but the semiconductor's middle in r²SCAN (PAW, 480 eV). A barrier joins r²SCAN's Fermi level to the bulk's HSE06 band edges through the electrostatic potential in that middle, with spin–orbit coupling in the valence edge. It and the interface energy are means of the cell's two interfaces. The interface energy is against the bulk semiconductor and the strained contact, whose strain energy is r²SCAN's, at the chemical potentials given, which are in the middle of any range that is left free, and against the pure element for any added atoms. What any stress in that crystal adds to their difference is taken out. The comparison with measurements doesn't test that strain energy. The interface energy with no reservoir has each cell at the potentials that favour it least, of those that the two crystals allow. A relaxation has settled once its forces are under 0.12 eV/Å and the next step promises under 0.03 eV, or once they are under 0.35 eV/Å and two steps have gained under 0.03 eV.", "check_against_measurements": {"summary": "This method failed its comparison with measurements on such contacts. Against 8 published barriers of cleanly laid or reacted contacts on bare 6H-SiC, it was 0.39 eV off (root mean square), and 0.18 eV too high on average. Seven more, on oxygen-covered 3C-SiC, were 0.71 eV too low. Over all 15, the difference between two contacts was 0.51 eV off, which is worse than the 0.41 eV of predicting none, and had the right sign in only 12 of 23 pairs that differ by 0.2 eV or more. Most compounds, and interface energies, are unchecked. The calculated gaps are 0.11 to 0.14 eV under the measured ones in Hara's thesis (Kyoto University). So these values are this method's, and aren't known to be a real contact's.", "properties": {}}, "notes": ["with one cell, the barrier is that of the arrangement found, and another search could give a different one", "every interface is clean and at 0 K; the search lets the outer 3 to 4 Å of each crystal mix, which for a reactive metal can take up most or all of the contact, as that may be only 11 Å thick", "the search is short and can miss the lowest arrangement, and the barriers have no image lowering or band bending", "the k-mesh is shifted to leave out the zone's centre, so states at a band's very edge aren't sampled; a negative barrier means that the Fermi level lies in the band, and its size is rough", "VASP supplied the band edges' small steps from the k-mesh to the true extrema, and the spin–orbit shift", "the learned potential was given Sr in place of Eu"], "electron_barrier_eV": 0.06, "hole_barrier_eV": 2.16, "hse06_band_gap_eV": 2.22, "interface_energy_J_per_m2": 1.4, "interface_energy_with_no_reservoir_J_per_m2": 1.7, "values_are": "means over the cells", "cells_without_a_result": 0, "barrier_standard_error_eV": 0.27, "barrier_standard_error_is": "from the 0.27 eV by which such a contact's cells usually scatter", "chemical_potentials_against_the_elements_eV": {"Si": -0.36, "C": -0.36, "Eu": -1.05}, "cells": [{"contact_face": "(001)", "contact_strains_percent": [2.0, 2.0], "area_angstrom2": 37.9, "formula": "C36Eu8Si56", "electron_barrier_eV": 0.06, "hole_barrier_eV": 2.16, "interface_energy_J_per_m2": 1.4, "k_mesh": [4, 4, 1], "largest_force_eV_per_angstrom": 0.037, "relaxation_settled": true, "thickest_mixed_layer_angstrom": 0.0, "contact_atoms": 24, "contact_atoms_over_3.6_angstrom_from_the_semiconductors": 16, "structure_from_the_learned_potential": {"lattice_angstrom": [[6.157, 0.0, 0.0], [0.0, 6.157, 0.0], [-1.516, 1.548, 35.618]], "species": ["Si", "Si", "Eu", "Eu", "Si", "Si", "Si", "Si", "Si", "Si", "C", "C", "C", "C", "Si", "Si", "Si", "Si", "C", "C", "C", "C", "Si", "Si", "Si", "Si", "C", "C", "C", "C", "Si", "Si", "Si", "Si", "C", "C", "C", "C", "Si", "Si", "Si", "Si", "C", "C", "C", "C", "Si", "Si", "Si", "Si", "C", "C", "C", "C", "Si", "Si", "Si", "Si", "C", "C", "C", "C", "Si", "Si", "Si", "Si", "C", "C", "C", "C", "Si", "Si", "Si", "Si", "C", "C", "C", "C", "Si", "Si", "Si", "Si", "Si", "Si", "Eu", "Eu", "Si", "Si", "Si", "Si", "Eu", "Eu", "Si", "Si", "Si", "Si", "Eu", "Eu", "Si", "Si"], "cartesian_positions_angstrom": [[-0.006, 4.62, -14.302], [3.072, 1.542, -14.302], [3.076, 4.613, -13.192], [6.154, 1.535, -13.192], [6.158, 4.604, -11.983], [3.079, 1.525, -11.983], [1.794, 4.617, -10.328], [1.283, 1.55, -10.33], [4.873, 1.539, -10.328], [4.362, 4.629, -10.33], [1.539, 0.005, -9.27], [4.617, 3.083, -9.27], [1.539, 3.083, -9.263], [4.617, 6.162, -9.263], [3.078, 0.024, -8.168], [3.079, 3.063, -8.168], [-0.0, 3.103, -8.168], [0.0, 6.142, -8.168], [3.077, 4.622, -7.097], [-0.002, 1.544, -7.098], [6.156, 4.622, -7.076], [3.078, 1.543, -7.075], [1.542, 4.62, -5.988], [4.621, 1.541, -5.988], [4.614, 4.62, -5.989], [1.535, 1.542, -5.989], [1.539, 0.002, -4.903], [1.539, 3.08, -4.903], [4.617, 0.001, -4.903], [4.617, 3.081, -4.903], [3.079, 3.079, -3.81], [3.079, 0.0, -3.81], [6.157, 3.079, -3.81], [6.157, 0.0, -3.81], [3.079, 4.618, -2.721], [3.079, 1.539, -2.721], [6.157, 4.618, -2.721], [6.157, 1.539, -2.721], [4.618, 1.539, -1.633], [4.618, 4.618, -1.633], [1.539, 1.539, -1.633], [1.539, 4.618, -1.633], [4.618, 3.079, -0.544], [4.618, 0.0, -0.544], [1.539, 3.079, -0.544], [1.539, 0.0, -0.544], [0.0, 0.0, 0.544], [0.0, 3.079, 0.544], [3.079, 0.0, 0.544], [3.079, 3.079, 0.544], [0.0, 1.539, 1.633], [0.0, 4.618, 1.633], [3.079, 1.539, 1.633], [3.079, 4.618, 1.633], [1.539, 4.618, 2.721], [1.539, 1.539, 2.721], [4.618, 4.618, 2.721], [4.618, 1.539, 2.721], [1.539, 0.0, 3.81], [1.539, 3.079, 3.81], [4.618, 0.0, 3.81], [4.618, 3.079, 3.81], [3.079, 3.078, 4.896], [3.079, -0.006, 4.896], [6.158, 3.072, 4.896], [6.157, 0.001, 4.896], [6.157, 4.614, 5.982], [3.08, 1.536, 5.983], [3.079, 4.615, 6.002], [6.158, 1.536, 6.004], [1.52, 4.613, 7.075], [4.599, 1.535, 7.076], [1.56, 1.534, 7.076], [4.637, 4.612, 7.075], [1.539, 3.074, 8.169], [4.618, 6.152, 8.169], [4.618, 3.074, 8.178], [1.539, 6.151, 8.176], [0.005, 2.816, 9.233], [3.083, 5.895, 9.232], [3.071, 3.328, 9.236], [6.15, 0.25, 9.236], [0.069, 4.615, 10.885], [3.152, 1.536, 10.885], [0.034, 1.546, 12.103], [3.111, 4.624, 12.103], [3.099, 1.544, 13.205], [0.021, 4.622, 13.205], [4.639, 3.086, 14.362], [1.561, 0.008, 14.362], [1.565, 3.083, 15.532], [4.643, 0.005, 15.532], [4.647, 3.078, 16.675], [1.568, -0.001, 16.675], [3.108, 4.616, 17.852], [0.03, 1.538, 17.852], [0.023, 4.621, 18.99], [3.101, 1.543, 18.99], [3.099, 4.623, 20.167], [0.021, 1.545, 20.167]]}, "structure_relaxed_in_r2scan": {"lattice_angstrom": [[6.157, 0.0, 0.0], [0.0, 6.157, 0.0], [-1.519, 1.541, 35.413]], "species": ["Si", "Si", "Eu", "Eu", "Si", "Si", "Si", "Si", "Si", "Si", "C", "C", "C", "C", "Si", "Si", "Si", "Si", "C", "C", "C", "C", "Si", "Si", "Si", "Si", "C", "C", "C", "C", "Si", "Si", "Si", "Si", "C", "C", "C", "C", "Si", "Si", "Si", "Si", "C", "C", "C", "C", "Si", "Si", "Si", "Si", "C", "C", "C", "C", "Si", "Si", "Si", "Si", "C", "C", "C", "C", "Si", "Si", "Si", "Si", "C", "C", "C", "C", "Si", "Si", "Si", "Si", "C", "C", "C", "C", "Si", "Si", "Si", "Si", "Si", "Si", "Eu", "Eu", "Si", "Si", "Si", "Si", "Eu", "Eu", "Si", "Si", "Si", "Si", "Eu", "Eu", "Si", "Si"], "cartesian_positions_angstrom": [[-0.008, 4.624, -14.309], [3.07, 1.546, -14.309], [3.075, 4.618, -13.194], [6.154, 1.539, -13.194], [6.157, 4.612, -12.016], [3.079, 1.534, -12.016], [1.756, 4.612, -10.363], [1.324, 1.546, -10.363], [4.835, 1.533, -10.363], [4.402, 4.624, -10.363], [1.54, 0.0, -9.282], [4.618, 3.079, -9.281], [1.54, 3.079, -9.272], [4.618, 6.157, -9.272], [3.078, 0.022, -8.178], [3.079, 3.057, -8.178], [-0.0, 3.1, -8.178], [0.001, 6.136, -8.178], [3.079, 4.618, -7.098], [0.0, 1.539, -7.098], [6.157, 4.618, -7.075], [3.079, 1.539, -7.075], [1.544, 4.618, -5.993], [4.623, 1.539, -5.993], [4.613, 4.618, -5.993], [1.535, 1.54, -5.993], [1.539, 0.0, -4.902], [1.539, 3.079, -4.902], [4.618, 0.0, -4.902], [4.618, 3.079, -4.902], [3.079, 3.079, -3.81], [3.079, 0.0, -3.81], [6.157, 3.079, -3.81], [6.157, 0.0, -3.81], [3.079, 4.618, -2.721], [3.079, 1.539, -2.721], [6.157, 4.618, -2.721], [6.157, 1.539, -2.721], [4.618, 1.539, -1.633], [4.618, 4.618, -1.633], [1.539, 1.539, -1.633], [1.539, 4.618, -1.633], [4.618, 3.079, -0.544], [4.618, 0.0, -0.544], [1.539, 3.079, -0.544], [1.539, 0.0, -0.544], [0.0, 0.0, 0.544], [0.0, 3.079, 0.544], [3.079, 0.0, 0.544], [3.079, 3.079, 0.544], [0.0, 1.539, 1.633], [0.0, 4.618, 1.633], [3.079, 1.539, 1.633], [3.079, 4.618, 1.633], [1.539, 4.618, 2.721], [1.539, 1.539, 2.721], [4.618, 4.618, 2.721], [4.618, 1.539, 2.721], [1.539, 0.0, 3.81], [1.539, 3.079, 3.81], [4.618, 0.0, 3.81], [4.618, 3.079, 3.81], [3.079, 3.083, 4.903], [3.079, -0.005, 4.903], [6.158, 3.074, 4.903], [6.157, 0.005, 4.903], [6.159, 4.618, 5.986], [3.08, 1.539, 5.986], [3.08, 4.618, 6.009], [6.159, 1.54, 6.009], [1.52, 4.619, 7.091], [4.598, 1.54, 7.091], [1.563, 1.539, 7.091], [4.641, 4.618, 7.091], [1.541, 3.079, 8.186], [4.619, 6.157, 8.187], [4.62, 3.079, 8.195], [1.541, 6.158, 8.196], [0.007, 2.863, 9.278], [3.086, 5.941, 9.279], [3.074, 3.294, 9.279], [6.152, 0.216, 9.279], [0.038, 4.618, 10.935], [3.118, 1.539, 10.935], [0.014, 1.541, 12.113], [3.092, 4.62, 12.113], [3.079, 1.546, 13.231], [-0.0, 4.624, 13.231], [4.631, 3.072, 14.33], [1.553, -0.006, 14.33], [1.55, 3.08, 15.478], [4.628, 0.001, 15.478], [4.636, 3.081, 16.621], [1.557, 0.002, 16.621], [3.091, 4.613, 17.72], [0.012, 1.535, 17.72], [0.016, 4.619, 18.862], [3.094, 1.541, 18.862], [3.1, 4.617, 20.008], [0.021, 1.538, 20.008]]}}], "notes_on_the_results": {"notes": ["the search could add or remove atoms at the chemical potentials given, as if from a reservoir, and the interface energy includes what that gained; had the two crystals been their only source, with pure elements left over, the same cells would give 1.70 J/m², or less if those elements reacted in turn", "the learned potential has this contact's own cell up to 5% from r²SCAN's, so its choice of cells is less sure", "the learned potential has no spin; in r²SCAN the moments were started parallel, and some may have turned over; no other start was tried, though another order may lie lower, and the real crystal may be antiferromagnetic or nonmagnetic"]}, "run_times": ["structure search with the learned potential PET-MAD (100 atoms): 433 s on 16 vCPUs (Intel Xeon).", "r²SCAN relaxation in our DFT code (100 atoms): 201 s on 16 vCPUs (Intel Xeon).", "r²SCAN single point in our DFT code (100 atoms): 1,263 s on 16 vCPUs (Intel Xeon).", "r²SCAN relaxation of the bulk contact, strained and unstrained, in our DFT code (6 atoms): 80 s on 4 vCPUs (AMD EPYC)."]}